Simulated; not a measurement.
{"formula": "K2SbBr5", "space_group": "C2", "property": "spin–orbit splittings at the band edges", "method": {"name": "r²SCAN with spin–orbit coupling", "program": "dft", "known_error": "In our tests on 11 semiconductors with no atom heavier than tellurium, r²SCAN's split-off energies were typically 5% under the measured ones (in Carrier and Wei, arXiv:cond-mat/0403409), while its gaps are usually too narrow, and its spin splittings have had only one test against measurement (Sakano et al., arXiv:1205.3005)."}, "notes": ["The bands, and so the gap, were made self-consistent with spin–orbit coupling, with no atom moved.", "Coordinates of k are in the reciprocal axes of the conventional cell.", "The remaining notes are on the crystal's structure and ground state.", "The gap of a halide in r²SCAN+rVV10 is typically 25 to 35% too narrow, by our tests."], "values": {"r²SCAN_gap_without_the_coupling_eV": 1.9, "r²SCAN_gap_with_the_coupling_eV": 1.84, "valence_top_at": "near k = (0.42, 0.5, −0.5)", "conduction_bottom_at": "near k = (0, 0.5, 0)", "valence_spin_splitting_meV": 3, "valence_spin_splitting_coefficient_α_eV_Å": 0.1, "conduction_spin_splitting_meV": 2}, "structure": {"cell": {"a": 13.383, "b": 6.072, "c": 9.346, "beta": 121.99}, "sites": [["K", "4c", 0.209, 0, 0.7386], ["Sb", "2a", 0, 0.0012, 0], ["Br", "2a", 0, 0.4321, 0], ["Br", "4c", 0.056, 0.9988, 0.3313], ["Br", "4c", 0.2409, 0.0011, 0.1235]], "relaxed_in": "r²SCAN+rVV10", "starting_structure": "a calculated one from the Alexandria database"}, "ground_state": {"method": "r²SCAN+rVV10", "program": "dft", "energy_above_hull_meV_per_atom": 69, "magnetic_order": "none"}, "notes_on_the_results": {"notes": ["Without the coupling, neither edge is a threefold level that lies clear of the other bands, so no split-off energy is given.", "Spins at the valence edge: the band's two branches lie 3.2 meV apart. The edge lies 0.046 Å⁻¹ from the zone-boundary point k = (0.5, 0.5, −0.5), where time reversal makes them meet, and under 1 meV higher than the band there. Near that point they part by 2αk, with a linear coefficient α of 0.10 eV Å roughly along [1 3 −3], under 0.05 roughly along [3 −3 2], and next to nothing at right angles to both. The edge was found in a direction in which α is under 0.05 eV Å. The spins mix Rashba's pattern with a radial one. Their component along any one axis makes up at most 87% of their squared length, with each direction of k weighted by its splitting squared. The points that are equivalent to it, or nearly, have other axes, and over them all the share is 83%. Rashba's pattern makes up 42% of the spins' squared length, with the same weights.", "Spins at the conduction edge: the band's two branches lie 2.3 meV apart. The edge is a valley away from the k-points at which time reversal makes them meet, so it has no linear coefficient."]}, "run_times": {"this_property": ["r²SCAN single point, 2 runs (8 atoms): 17 s (30 k-points) and 45 s (120 k-points) on 4 vCPUs (Intel Xeon).", "r²SCAN single point with band energies (8 atoms, 30 k-points, bands at 85 k-points): 15 s on 16 vCPUs (Intel Xeon).", "r²SCAN single point with band energies, 2 runs (8 atoms, 30 k-points): 20 s (bands at 15 k-points) and 28 s (bands at 38 k-points) on 4 vCPUs (Intel Xeon).", "r²SCAN+SOC single point with band energies (8 atoms, 30 k-points, with a search for the band edges over many further k-points): 43 s on 16 vCPUs (Intel Xeon).", "Together these used 23 vCPU-minutes."]}}